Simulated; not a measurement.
{"formula": "CoOBr2", "space_group": "Immm", "property": "magnetic ground state among collinear orders", "method": {"name": "r²SCAN+U+rVV10 (U = 2.3 eV on Co)", "program": "dft", "known_error": "On oxides and halides with a U in our tests, it told rightly whether a magnet has a net moment or is an antiferromagnet in 158 of 184, missed measured ordered moments by 0.3 μB on average, and gave an order to 10 of 11 that really have none. Its competing phases and elements may have used any of our builds. Put on one zero, their energies agreed within 0.13 meV per atom in nine of ten, but about one magnetic run in fifty ended in another state."}, "notes": ["The moments are spins alone, and a site's is that within a sphere whose radius is about 0.4 of its atom's shortest bond."], "caution": "Some of these results are doubtful; see the notes after them.", "structure": {"cell": {"a": 3.5, "b": 3.707, "c": 12.542}, "sites": [["Co", "2a", 0, 0, 0], ["O", "2b", 0, 0.5, 0.5], ["Br", "4j", 0.5, 0, 0.3573]], "relaxed_in": "r²SCAN+U+rVV10 (U = 2.3 eV on Co)", "starting_structure": "a calculated one from the Alexandria database"}, "values": {"magnetic_order": "antiferromagnetic", "kind_of_order_is_decided_in_this_method": true, "net_moment_μB_per_formula_unit": 0.0, "site_moments_μB": {"Co": [2.29, -2.29], "O": [0.53, -0.53], "Br": [0.26, -0.26]}, "list_of_orders": [{"order": "the ground state's order (spins opposed in none of the Co–Co pairs at 3.50 Å, none at 3.69 Å and all at 6.86 Å)", "energy_meV_per_magnetic_atom": -8.6}, {"order": "spins opposed in none of the Co–Co pairs at 3.50 Å, none at 3.69 Å and half at 6.86 Å", "energy_meV_per_magnetic_atom": -3.5}, {"order": "parallel spins", "energy_meV_per_magnetic_atom": 0}, {"order": "spins opposed in none of the Co–Co pairs at 3.50 Å, all at 3.69 Å and half at 6.86 Å", "energy_meV_per_magnetic_atom": 16.4}, {"order": "spins opposed in all of the Co–Co pairs at 3.50 Å, none at 3.69 Å and half at 6.86 Å", "energy_meV_per_magnetic_atom": 76}]}, "ground_state": {"method": "r²SCAN+U+rVV10", "program": "dft", "energy_above_hull_meV_per_atom": 350}, "notes_on_the_results": {"notes": ["By their coarse meshes of k-points, the list's energies can be several meV off.", "Spins are parallel out to 5.10 Å, and opposed in all of the Co–Co pairs at 6.77 Å and in none at 7.00 Å. The spins form alternating (001) layers, 6.3 Å apart. The pairs that O bridges at over 140° are Co–O–Co at 3.50 Å (180°), all parallel.", "This is the lowest state found from 11 collinear starts. The list's distances and energies, per Co, are from rougher runs with fewer k-points, on the structure relaxed from parallel spins. With the two compared states relaxed and with the full k-points, this state lies 7.3 meV per Co below parallel spins. The list leaves out further states, from +81 up.", "The electrons with a U may settle in several states, and this is the lowest that a search found in this cell.", "The crystal comes out as a metal with its U, which suits insulators: a U favours moments, and an order of charges or orbitals that would open a gap can be missed."]}}